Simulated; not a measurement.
{"formula": "Rb4Au2O", "space_group": "I4/mmm", "property": "band gap", "method": {"name": "HSE06, without phonons or spin–orbit coupling, but for the values that name the coupling", "program": "dft", "known_error": "In our tests on 150 semiconductors to which it gave 1 to 4 eV, HSE06 missed the measured gap by 0.3 eV on average, and was up to about 1 eV too narrow in ionic ones."}, "notes": ["HSE06's band edges were sought on its k-mesh, at points where the ground state's bands lie at or near their edges, and where its own levels pointed to a narrower gap. So a place that symmetry doesn't fix is usually taken from those bands, and is only rough.", "The change that spin–orbit coupling makes to the gap is from HSE06 made self-consistent with it.", "In our tests on 16 gaps under 4 eV, HSE06 with the coupling was 0.2 eV narrower than measured on average, and it can be 1 eV narrower in an ionic crystal.", "Coordinates of k are in the reciprocal axes of the conventional cell."], "values": {"band_gap_eV": 1.3, "gap_type": "indirect", "valence_top_at": "zone-boundary point k = (0, 0, 1)", "conduction_bottom_at": "near k = (0.52, 0, 0)", "least_direct_gap_eV": 1.39, "least_direct_gap_at": "near k = (0.52, 0, 0)", "band_gap_with_spin_orbit_eV": 1.25, "least_direct_gap_with_spin_orbit_eV": 1.34}, "structure": {"cell": {"a": 5.478, "c": 17.281}, "sites": [["Rb", "4c", 0, 0.5, 0], ["Rb", "4e", 0, 0, 0.1553], ["Au", "4e", 0, 0, 0.3589], ["O", "2a", 0, 0, 0]], "relaxed_in": "r²SCAN", "starting_structure": "a calculated one, made by putting other elements into a structure from the Materials Project or the Crystallography Open Database and relaxing it with the learned potential PET-OMat"}, "ground_state": {"method": "r²SCAN", "program": "dft", "energy_above_hull_meV_per_atom": 24, "band_gap_eV": 0.56, "band_gap_with_spin_orbit_eV": 0.51, "magnetic_order": "none"}, "run_times": {"this_property": ["HSE06 single point with band energies, 2 runs (7 atoms): 12 s (3×3×3 k-mesh, bands at 2 k-points) and 19 s (75 k-points, bands at 3 k-points) on 16 vCPUs (Intel Xeon).", "HSE06+SOC single point with band energies (7 atoms, 3×3×3 k-mesh, bands at 2 k-points): 65 s on 16 vCPUs (Intel Xeon).", "Together these used 26 vCPU-minutes."]}}